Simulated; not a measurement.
{"formula": "BaSrGaGe", "space_group": "Amm2", "property": "electric field gradients and quadrupole couplings", "method": {"name": "r²SCAN", "program": "dft", "known_error": "In our tests on 74 crystals, 83 quadrupole couplings of various elements lay typically 10% from the measured ones, and within 25% four times in five, though small ones can be far off."}, "notes": ["The gradients are for atoms at rest. Vzz is the tensor's principal value of largest size. A coupling is the size of eQVzz/h, for the isotope's tabulated quadrupole moment Q (Stone, IAEA, INDC(NDS)-0833, 2021)."], "caution": "Some of these results are doubtful; see the notes after them.", "structure": {"cell": {"a": 4.339, "b": 4.827, "c": 12.409}, "sites": [["Ba", "2a", 0, 0, 0], ["Sr", "2b", 0.5, 0, 0.2756], ["Ga", "2a", 0, 0, 0.7076], ["Ge", "2b", 0.5, 0, 0.5848]], "relaxed_in": "r²SCAN", "starting_structure": "a calculated one from the Alexandria database"}, "values": {"sites": {"Ba": {"Vzz_1e21_V_per_m2": 2.04, "asymmetry": 0.37, "isotope": "137Ba", "quadrupole_coupling_size_MHz": 11.6, "highest_NQR_line_MHz": 5.95}, "Sr": {"Vzz_1e21_V_per_m2": -3.22, "asymmetry": 0.48, "isotope": "87Sr", "quadrupole_coupling_size_MHz": 23.8, "highest_NQR_line_MHz": 3.89}, "Ga": {"Vzz_1e21_V_per_m2": -2.61, "asymmetry": 0.18, "Vzz_axis": "along c", "isotope": "69Ga", "quadrupole_coupling_size_MHz": 10.8, "highest_NQR_line_MHz": 5.42}, "Ge": {"Vzz_1e21_V_per_m2": -6.05, "asymmetry": 0.34, "isotope": "73Ge", "quadrupole_coupling_size_MHz": 28.7, "highest_NQR_line_MHz": 4.73}}}, "ground_state": {"method": "r²SCAN", "program": "dft", "energy_above_hull_meV_per_atom": 45, "magnetic_order": "none"}, "notes_on_the_results": {"notes": ["By Löwdin's projections, Ga's p orbital along the axis of Vzz holds 0.81 electrons, and the two across it 0.74 each on average. These counts move charge from anions to cations, so they compare only between sites with like neighbours, and to about 0.03 electron. In our tests an imbalance of under 0.2 electron followed the gradient poorly.", "At Ba, Sr and Ge, a coarser mesh of k-points may change the gradient by up to a quarter, or by 0.04 × 10²¹ V/m² where it is small."]}, "run_times": {"this_property": ["r²SCAN single point with electric field gradients, 2 runs (4 atoms): 22 s (3,234 k-points) and 51 s (7,776 k-points) on 16 vCPUs (AMD EPYC).", "r²SCAN single point (4 atoms, 1,600 k-points): 45 s on 4 vCPUs (AMD EPYC).", "Together these used 22 vCPU-minutes."]}}